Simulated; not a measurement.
{"formula": "Sr2Cu3ZnAs4", "space_group": "P-4m2", "property": "relaxed structure and formation energy", "method": {"name": "r²SCAN", "program": "dft", "known_error": "On compounds other than oxides and halides in our tests, it missed measured formation enthalpies by 0.06 eV per atom and volumes by 1.6% on average. Its competing phases and elements may have used any of our builds. Put on one zero, their energies agreed within 0.13 meV per atom in nine of ten, but about one magnetic run in fifty ended in another state."}, "notes": ["A learned potential took the relaxation's first steps, and DFT finished it. No distortion of lower symmetry was looked for, except any that an order of spins or orbitals brings, so the crystal may be unstable against one.", "The hull is built from a list of measured and predicted phases of these elements, in the same method. Most of those were relaxed by a learned potential and then loosely by DFT, which in a few left the potential's cell as it was.", "In our tests the cohesive energies of 22 transition metals missed by 0.4 eV per atom on average, and a compound carries its elements' errors in proportion.", "The states at the Fermi level are averaged over about 0.1 eV.", "A label such as Cu1 counts that element's sites, in the structure's order.", "Our list of phases has no other structure of this formula, so none was compared."], "structure": {"cell": {"a": 4.326, "c": 10.204}, "sites": [["Sr", "2g", 0, 0.5, 0.2556], ["Cu", "1a", 0, 0, 0], ["Cu", "2g", 0, 0.5, 0.6214], ["Zn", "1b", 0.5, 0.5, 0], ["As", "1c", 0.5, 0.5, 0.5], ["As", "1d", 0, 0, 0.5], ["As", "2g", 0, 0.5, 0.8622]], "relaxed_in": "r²SCAN", "before_relaxation": {"source": "a calculated one from the Alexandria database", "space_group": "P-4m2", "cell": {"a": 4.359, "c": 10.327}, "sites": [["Sr", "2g", 0, 0.5, 0.2554], ["Cu", "1a", 0, 0, 0], ["Cu", "2g", 0, 0.5, 0.6233], ["Zn", "1b", 0.5, 0.5, 0], ["As", "1c", 0.5, 0.5, 0.5], ["As", "1d", 0, 0, 0.5], ["As", "2g", 0, 0.5, 0.8618]]}}, "values": {"formation_energy_eV_per_atom": -0.635, "energy_above_hull_meV_per_atom": 25, "cohesive_energy_eV_per_atom": 3.46, "band_gap_eV": 0.0, "states_at_fermi_level_per_eV_per_atom": 0.14, "unenhanced_sommerfeld_coefficient_mJ_per_K2_per_mol_of_atoms": 0.32, "density_g_per_cm3": 6.35, "volume_Å3_per_atom": 19.1, "magnetic_order": "none", "dimensions_of_bonding": 3, "is_polar": false, "nearest_neighbours_Å": {"Cu–As": 2.46, "Zn–As": 2.58, "Sr–As": 3.29}, "neighbours": {"Sr": "8 As (4 at 3.29 and 4 at 3.30 Å) and 6 Cu (4 at 3.31 and 2 at 3.39 Å) [1 more As at 4.01 Å]", "Cu1": "4 As at 2.58 Å and 4 Zn at 3.06 Å [CuAs₄ tetrahedron, angles 107 to 114°]", "Cu2": "5 As (1 at 2.46 and 4 at 2.49 Å) [distorted CuAs₅ square pyramid]", "Zn": "4 As at 2.58 Å and 4 Cu at 3.06 Å [ZnAs₄ tetrahedron, angles 107 to 114°]", "As1 and As2": "4 Cu at 2.49 Å and 4 Sr at 3.30 Å", "As3": "3 Cu (1 at 2.46 and 2 at 2.58 Å), 2 Zn at 2.58 Å and 4 Sr at 3.29 Å"}, "shortest_distances_of_other_pairs_Å": {"Sr–Zn": 3.39, "Cu–Cu": 3.94}, "lowest_mixture_of_other_formulas": [{"formula": "SrCu2As2", "space_group": "P4/nmm", "share_of_atoms": 0.75, "formation_energy_eV_per_atom": -0.609, "structure_is_by_analogy": true}, {"formula": "SrZn2As2", "space_group": "P-3m1", "share_of_atoms": 0.25, "formation_energy_eV_per_atom": -0.815, "structure_is_from": "the Materials Project"}], "energy_above_that_mixture_meV_per_atom": 25}, "notes_on_the_results": {"notes": ["Through its 8 As, Sr shares faces with 4 Sr and 5 Cu, edges with 4 Sr, 2 Cu and 2 Zn, and corners with 4 Sr, 8 Cu and 4 Zn. Through its 4 As, Cu1 shares edges with 4 Sr and 4 Zn, and corners with 8 Sr and 8 Cu (Cu–As–Cu 114 to 123°). Through its 5 As, Cu2 shares faces with 5 Sr, edges with 4 Cu, and corners with 4 Sr, 6 Cu (Cu–As–Cu 120 to 123°) and 2 Zn. Through its 4 As, Zn shares edges with 4 Sr and 4 Cu, and corners with 8 Sr, 4 Cu and 4 Zn (Zn–As–Zn 114°).", "The formation energy is relative to fcc Sr (ferromagnetic in r²SCAN, unlike the real metal; the moments lower that metal by about 8 meV per Sr atom), fcc Cu, hcp Zn and black As (not its usual form).", "No lower state came from starting with parallel spins."]}, "run_times": {"relaxation_and_ground_state": ["The learned potential PET-MAD, first guess at the structure, which DFT may not use (10 atoms): 12 s on 4 vCPUs (Intel Xeon).", "r²SCAN single point, 5 runs (10 atoms): from 12 s (192 k-points, light settings) to 26 s (486 k-points) on 4 vCPUs (AMD EPYC), summing to 1.7 min.", "r²SCAN relaxation (10 atoms, 196 k-points, 6 steps): 31 s on 4 vCPUs (AMD EPYC).", "r²SCAN single point with band energies (10 atoms, 256 k-points, bands at 126 k-points): 16 s on 16 vCPUs (AMD EPYC).", "Together these used 14 vCPU-minutes."]}}